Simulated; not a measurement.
{"formula": "Ca2SnS4", "space_group": "Cmmm", "property": "phonon spectrum", "method": {"name": "harmonic phonons by finite displacements in r²SCAN+rVV10", "program": "The DFT code for the forces and phonopy 4.13 for the interpolation, with our own scripts for the force constants and sums", "known_error": "In our tests of r²SCAN on insulators without moments, the highest optical frequency at Γ, without any longitudinal shift, was typically 1.3% from the measured one (91 crystals) and the entropy at 298 K 1.2% (62), with nine in ten within about 6 and 4%, but one soft polar mode was 30% too low."}, "notes": ["The force constants are from frozen waves at 8 distinct wavevectors, on a superlattice that is at least 15 Å across.", "The LO–TO splitting is from Born charges and ε∞ found by perturbation theory with r²SCAN.", "The optical frequencies at Γ are without the shift of the longitudinal modes.", "The sums over the modes are given whether or not the crystal survives to each temperature, and leave out anharmonicity and thermal expansion.", "An instability between the calculated wavevectors could be missed, as could a weak one to a uniform strain.", "The Debye temperature is that of a Debye spectrum with the same mean frequency, and can lie far from the usual one, which rests on the sound waves.", "The dispersion's lines are in the reciprocal axes of the conventional cell, and run from Γ up to the wave that doubles the primitive cell. A point with * is interpolated, which is least sure for the lowest branches, and can make a real mode imaginary. At ζ = 0 the longitudinal modes have their shift for that direction.", "Wavevectors q are in the reciprocal axes of the conventional cell. After ≡ comes the shortest equivalent one.", "The values leave out spin–orbit coupling.", "The remaining notes are on the crystal's structure and ground state.", "The gap in r²SCAN+rVV10 is typically 20 to 30% too narrow, by our tests."], "caution": "Some of these results are doubtful; see the notes after them.", "structure": {"cell": {"a": 8.091, "b": 11.235, "c": 3.836}, "sites": [["Ca", "4e", 0.25, 0.25, 0], ["Sn", "2c", 0.5, 0, 0.5], ["S", "4g", 0.2807, 0, 0], ["S", "4j", 0, 0.2699, 0.5]], "relaxed_in": "r²SCAN+rVV10", "starting_structure": "a calculated one from the Materials Project"}, "values": {"has_imaginary_modes": null, "highest_frequency_cm-1": 355, "optical_frequencies_at_gamma_cm-1": [88, 90, 127, 151, 172, 186, 189, 214, 220, 228, 230, 274, 278, 278, 280, 287, 302, 303], "highest_longitudinal_frequency_at_gamma_cm-1": 355, "frequencies_at_zone_boundary_cm-1": {"q = (1, 0, 0) ≡ (0, 1, 0)": [13, 61, 72, 78, 91, 134, 148, 170, 171, 184, 237, 254, 257, 259, 260, 268, 270, 291, 298, 299, 305], "q = (1/2, 1/2, 0)": [47, 52, 80, 118, 123, 124, 131, 151, 187, 191, 192, 232, 235, 256, 257, 260, 275, 277, 291, 340, 341], "q = (1, 0, 1/2)": [81, 84, 96, 127, 138, 154, 172, 178, 205, 218, 219, 222, 234, 239, 263, 267, 280, 288, 295, 301, 305], "q = (1/2, 1/2, 1/2)": [83, 102, 118, 121, 146, 167, 175, 188, 188, 211, 214, 215, 251, 254, 259, 264, 277, 283, 283, 296, 312], "q = (0, 0, 1/2)": [87, 91, 112, 151, 154, 159, 164, 184, 187, 206, 213, 238, 248, 254, 265, 267, 270, 274, 291, 291, 315]}, "dispersion_cm-1": {"(ζ, 0, 0)": {"ζ = 0": [0, 0, 0, 90, 90, 127, 151, 172, 186, 203, 214, 220, 228, 230, 274, 278, 279, 280, 302, 303, 355], "ζ = 1/4*": [31, 36, 43, 98, 106, 122, 151, 155, 186, 202, 211, 218, 228, 242, 264, 269, 275, 284, 302, 318, 352], "ζ = 1/2*": [54, 56, 62, 105, 122, 124, 145, 151, 181, 187, 206, 230, 234, 256, 258, 258, 273, 288, 299, 326, 340], "ζ = 3/4*": [58, 60, 70, 84, 92, 149, 150, 155, 167, 186, 231, 245, 247, 249, 258, 267, 272, 288, 296, 318, 319], "ζ = 1": [13, 61, 72, 78, 91, 134, 148, 170, 171, 184, 237, 254, 257, 259, 260, 268, 270, 291, 298, 299, 305]}, "(0, ζ, 0)": {"ζ = 0": [0, 0, 0, 88, 90, 127, 151, 172, 186, 189, 214, 228, 230, 265, 274, 278, 278, 281, 287, 302, 355], "ζ = 1/4*": [19, 20, 39, 84, 89, 131, 150, 172, 180, 186, 219, 231, 234, 263, 273, 273, 275, 282, 285, 308, 350], "ζ = 1/2*": [34, 39, 69, 72, 86, 145, 150, 161, 172, 186, 232, 233, 245, 260, 265, 270, 272, 285, 285, 314, 336], "ζ = 3/4*": [30, 54, 68, 82, 86, 143, 149, 163, 171, 184, 236, 247, 254, 259, 260, 267, 271, 286, 290, 311, 316], "ζ = 1": [13, 61, 72, 78, 91, 134, 148, 170, 171, 184, 237, 254, 257, 259, 260, 268, 270, 291, 298, 299, 305]}, "(0, 0, ζ)": {"ζ = 0": [0, 0, 0, 88, 90, 127, 151, 172, 189, 214, 220, 228, 230, 235, 278, 278, 279, 287, 302, 303, 339], "ζ = 1/8*": [29, 37, 62, 94, 113, 124, 166, 171, 190, 205, 213, 234, 239, 246, 270, 274, 277, 280, 300, 302, 337], "ζ = 1/4*": [58, 65, 111, 116, 118, 157, 168, 179, 197, 200, 202, 244, 245, 248, 256, 269, 269, 276, 296, 305, 330], "ζ = 3/8*": [82, 82, 112, 143, 143, 165, 173, 179, 181, 207, 223, 230, 240, 258, 259, 260, 268, 275, 292, 311, 312], "ζ = 1/2": [87, 91, 112, 151, 154, 159, 164, 184, 187, 206, 213, 238, 248, 254, 265, 267, 270, 274, 291, 291, 315]}}, "density_of_states": {"bin_width_cm-1": 20, "percent_of_modes": [0, 1, 2, 5, 6, 5, 5, 6, 8, 6, 7, 7, 11, 14, 9, 5, 2, 0]}, "mean_frequency_cm-1": 204, "mean_frequency_by_element_cm-1": {"Ca": 188, "Sn": 131, "S": 230}, "debye_temperature_of_the_mean_frequency_K": 392, "widest_gap_cm-1": 0, "zero_point_energy_meV_per_atom": 38.0, "vibrational_free_energy_meV_per_atom": {"50 K": 38, "100 K": 35, "200 K": 20, "298 K": -5, "600 K": -124, "1000 K": -341}, "vibrational_entropy_J_per_K_mol_atoms": {"50 K": 2.3, "100 K": 8.3, "200 K": 20.2, "298 K": 28.9, "600 K": 45.5, "1000 K": 58.1}, "isochoric_heat_capacity_J_per_K_mol_atoms": {"50 K": 4.9, "100 K": 13.0, "200 K": 20.6, "298 K": 22.8, "600 K": 24.4, "1000 K": 24.7}, "isochoric_specific_heat_at_298_K_J_per_g_K": 0.488, "mean_on_site_force_constant_N_per_m": {"Ca": 96, "Sn": 159, "S": 109}, "rms_displacement_along_one_axis_at_298_K_Å": null, "rms_displacement_along_one_axis_at_0_K_Å": null, "rms_displacement_by_axis_at_298_K_Å": null}, "ground_state": {"method": "r²SCAN+rVV10", "program": "dft", "energy_above_hull_meV_per_atom": 31, "magnetic_order": "none"}, "notes_on_the_results": {"notes": ["The zone's boundary is listed only where a wave doubles the cell. The softest mode there has 62% of its kinetic energy on Ca and 38% on S. Ca moves furthest.", "The spectrum has no gap wider than 6 cm⁻¹.", "A mode at Γ or on the zone's boundary is too soft, beside the calculation's noise, to be sure of its frequency or that it's real, so the displacements are unsettled and may be far off, and the sums at 50 to 200 K are less sure than the rest.", "The remaining notes are on the crystal's structure and ground state.", "Another structure of this formula, one from the Materials Project in space group Pbam, lies 13 meV per atom below the crystal.", "Another structure of this formula, one from the Materials Project in space group Pnma, lies 9 meV per atom below the crystal."]}, "run_times": {"this_property": ["r²SCAN+rVV10 single point, 11 runs (7 atoms, 128 k-points): 9 to 21 s each on 4 vCPUs, summing to 2.1 min.", "r²SCAN+rVV10 single point, 39 runs: from 5 s (14 atoms, 64 k-points) to 25 s (14 atoms, 4×4×4 k-mesh) on 16 vCPUs, summing to 6.7 min.", "r²SCAN DFPT permittivity and Born charges with their ground state (7 atoms, 120 k-points, further k-points of its own for the field's response): 31 s on 4 vCPUs (Intel Xeon 6975P-C).", "phonopy, phonon spectrum and thermal properties from given force constants (7 atoms): 2 s on 4 vCPUs (AMD EPYC).", "phonopy, phonon density of states from given force constants (7 atoms): 1 s on 4 vCPUs (AMD EPYC).", "phonopy, phonon dispersion from given force constants (7 atoms): 2 s on 4 vCPUs (AMD EPYC).", "Together these used 2.0 vCPU-hours."]}}